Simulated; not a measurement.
{"formula": "V2O5", "space_group": "Pbam", "property": "relaxed structure and formation energy", "method": {"name": "r²SCAN", "program": "dft", "known_error": "On oxides and halides in our tests, it missed measured formation enthalpies by 0.07 eV per atom and volumes by 1% on average. Its competing phases and elements may have used any of our builds. Put on one zero, their energies agreed within 0.13 meV per atom in nine of ten, but about one magnetic run in fifty ended in another state."}, "notes": ["A learned potential took the relaxation's first steps, and DFT finished it. No distortion of lower symmetry was looked for, except any that an order of spins or orbitals brings, so the crystal may be unstable against one.", "The hull is built from a list of measured and predicted phases of these elements, in the same method. Most of those were relaxed by a learned potential and then loosely by DFT, which in a few left the potential's cell as it was.", "In our tests the cohesive energies of 22 transition metals missed by 0.4 eV per atom on average, and a compound carries its elements' errors in proportion.", "A label such as O1 counts that element's sites, in the structure's order.", "The formation energy is relative to bcc V and O₂ molecules.", "The gap in r²SCAN is typically 20 to 30% too narrow, by our tests."], "structure": {"cell": {"a": 4.874, "b": 12.17, "c": 3.222}, "sites": [["V", "4g", 0.1266, 0.1363, 0], ["O", "2a", 0, 0, 0], ["O", "4g", 0.1522, 0.7922, 0], ["O", "4h", 0.2153, 0.6284, 0.5]], "relaxed_in": "r²SCAN", "before_relaxation": {"source": "a calculated one from the Alexandria database", "space_group": "Pbam", "cell": {"a": 5.312, "b": 11.768, "c": 3.312}, "sites": [["V", "4g", 0.1586, 0.1356, 0], ["O", "2a", 0, 0, 0], ["O", "4g", 0.0826, 0.775, 0], ["O", "4h", 0.2046, 0.6155, 0.5]]}}, "values": {"formation_energy_eV_per_atom": -2.416, "energy_above_hull_meV_per_atom": 62, "cohesive_energy_eV_per_atom": 5.78, "band_gap_eV": 1.66, "gap_is_direct": false, "least_direct_gap_eV": 1.7, "density_g_per_cm3": 3.16, "volume_Å3_per_atom": 13.65, "magnetic_order": "none", "dimensions_of_bonding": 3, "is_polar": false, "nearest_neighbours_Å": {"V–O": 1.61}, "neighbours": {"V": "5 O (4 at 1.61 to 1.79 and 1 at 2.18 Å)", "O1": "2 V at 1.77 Å (180° apart)", "O2": "2 V at 1.61 and 2.18 Å (152° apart)", "O3": "2 V at 1.79 Å (129° apart)"}, "shortest_distances_of_other_pairs_Å": {"V–V": 3.22}, "lowest_mixture_of_other_formulas": [{"formula": "V5O12", "space_group": "P2_1/c", "share_of_atoms": 0.971, "formation_energy_eV_per_atom": -2.481, "structure_is_from": "the Materials Project"}, {"formula": "O2", "space_group": "C2/m", "share_of_atoms": 0.029, "formation_energy_eV_per_atom": -0.028, "structure_is_from": "the Materials Project"}], "energy_above_that_mixture_meV_per_atom": -5}, "measured": ["Measured on V2O5 (Pmmn): band gap 2.17 eV (n-type, bulk oxide).", "Measured on V2O5 (Pmmn): band gap 2.34 eV.", "Measured on V2O5 (Pmmn): band gap 2.4 eV.", "Measured on V2O5 (Pmmn): cohesive energy 5.6292 eV per atom (0 K).", "Measured on V2O5 (Pmmn): cohesive energy 5.56 eV per atom.", "Measured on V2O5 (Pmmn): density 3.352 g/cm³ (295.8 K).", "Measured on V2O5 (Pmmn): density 3.36 g/cm³ (293 K).", "Measured on V2O5 (Pmmn): formation enthalpy -1556 kJ/mol (298 K).", "Measured on V2O5 (Pmmn): formation enthalpy -1551 kJ/mol (powder, 298 K, standard enthalpy quoted from the CRC Handbook).", "Measured on V2O5 (Pmmn): formation enthalpy -1556 kJ/mol, or -2.3033 eV/atom (298 K).", "Measured on V2O5 (Pmmn): smallest direct gap 2.3 eV (powder, diffuse reflectance).", "Measured on V2O5 (Pmmn): volume 12.65 Å³/atom (diffraction).", "Measured on V2O5 (Pmmn): volume 12.91 Å³/atom (diffraction)."], "notes_on_the_results": {"notes": ["Through its 5 O, V shares corners with 5 V (V–O–V 129 to 180°).", "The crystal lies 62 meV per atom above another structure of this formula, one from our own calculations in space group P4/n. That structure has a formation energy of −2.478 eV per atom and 12.6 Å³ per atom, and is listed with 14 atoms in its primitive cell. On its own mesh of k-points, that structure's gap is 1.5 eV in r²SCAN.", "Another structure of this formula, a measured one (COD 2020756) in space group Pmmn, lies 50 meV per atom below the crystal.", "No moments survive from a start with parallel spins.", "The band gap is indirect, from the zone-boundary point k = (0, 0, 0.5) to Γ. The least direct gap lies at Γ. Here k is in the reciprocal axes of the conventional cell."]}, "run_times": {"relaxation_and_ground_state": ["The learned potential PET-OMat, first guess at the structure, which DFT may not use (14 atoms): 11 s on 4 vCPUs (AMD EPYC).", "r²SCAN single point, 2 runs (14 atoms): 13 s (192 k-points) and 19 s (48 k-points, spin-polarised) on 4 vCPUs (AMD EPYC).", "r²SCAN relaxation, 2 runs (14 atoms, 48 k-points): 10 s (2 steps) and 21 s (9 steps) on 4 vCPUs (AMD EPYC).", "r²SCAN single point with band energies (14 atoms, 48 k-points, bands at 94 k-points): 7 s on 16 vCPUs (AMD EPYC).", "r²SCAN single point with band energies (14 atoms, 48 k-points, bands at 14 k-points): 10 s on 4 vCPUs (AMD EPYC).", "Together these used 7.5 vCPU-minutes."]}}